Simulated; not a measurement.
{"formula": "HgSiAsH", "space_group": "P3m1", "property": "refractive index and optical absorption", "method": {"name": "r²SCAN+rVV10 by independent particles, moved to HSE06's gap, without excitons, local fields, phonons or spin–orbit coupling", "program": "dft", "known_error": "In our tests on 54 crystals with direct gaps over 1.2 eV, it missed the refractive index measured below the gap by 3% on average, while Abbe numbers were about a quarter too high, and absorption near the edge was often only half the measured."}, "notes": ["Local fields would lower the index and the absorption most for light polarised perpendicular to its layers. In our tests on four layered semiconductors, that index less the one within the layers was 0.2 to 0.6 too high, so a large birefringence may be half the real one, and a small one many times too small or of the wrong sign.", "The onsets share the error of HSE06's gap. In our tests on 150 semiconductors to which it gave 1 to 4 eV, HSE06 missed the measured gap by 0.3 eV on average, and was up to about 1 eV too narrow in ionic ones.", "The remaining notes are on the crystal's structure and ground state.", "The gap in r²SCAN+rVV10 is typically 20 to 30% too narrow, by our tests."], "caution": "Some of these results are doubtful; see the notes after them.", "values": {"refractive_index_at_long_wavelengths": 2.8, "electronic_permittivity": 7.82, "refractive_index_at_589_nm": 3.26, "refractive_index_at_589_nm_by_polarisation": {"across c": 3.46, "along c": 2.79}, "birefringence_at_long_wavelengths": 0.414, "birefringence_at_589_nm": 0.676, "abbe_number": null, "onset_of_direct_absorption_at_1_per_μm_eV": 2.4, "onset_above_band_gap_eV": 0.55, "onset_of_direct_absorption_at_10_per_μm_eV": 2.46, "direct_absorption_at_589_nm_per_μm": 0, "efficiency_of_an_ideal_solar_cell_0.5_μm_thick_by_direct_absorption_percent": 10.7}, "structure": {"cell": {"a": 3.631, "c": 7.855}, "sites": [["Hg", "1a", 0, 0, 0], ["Si", "1b", "1/3", "2/3", 0.4721], ["As", "1c", "2/3", "1/3", 0.6078], ["H", "1b", "1/3", "2/3", 0.2822]], "relaxed_in": "r²SCAN+rVV10", "starting_structure": "a calculated one from the Alexandria database"}, "ground_state": {"method": "r²SCAN+rVV10", "program": "dft", "energy_above_hull_meV_per_atom": 83, "magnetic_order": "none"}, "notes_on_the_results": {"notes": ["Every transition is moved up by 0.21 eV, which makes the least direct gap 2.37 eV, as in HSE06. The band gap in HSE06 is 1.85 eV, and without phonons nothing is absorbed between the two.", "The transition across r²SCAN+rVV10's least direct gap, at L, is allowed: its Kane energy 2|p|²/m is 2.65 eV, as a mean over polarisations (2.7 across c and 2.6 along c).", "The polarisations' onsets lie close together: their spread, from where one reaches 1 per μm to where all do, is 0.01 eV.", "Up to 9 eV, the mean ε₂, smoothed by 0.1 eV, has a peak of 16 at 4.6 eV.", "The mean index rises by 0.5327 from 656 to 486 nm, for an Abbe number of 4.2, which doesn't count, since the crystal absorbs at or near those wavelengths.", "Sunlight (AM1.5G) offers 18.3 mA/cm² above the band gap of 1.85 eV, of which a film 500 nm thick on a mirror, with no reflection at its front, absorbs 7.6 by direct transitions. With only the radiative loss of a perfect absorber with that gap, a film's efficiency would be 10.7%. With so indirect a gap a real film also absorbs with a phonon's help, as silicon does, and could be far more efficient.", "Spin–orbit coupling, which is left out, narrows the least direct gap by 0.06 eV, and may move the onsets by as much.", "The remaining notes are on the crystal's structure and ground state.", "The crystal's relaxation moved far from the starting structure.", "The crystal's relaxation began in space group Cm with 4 atoms in the primitive cell, and ended within 0.03 Å of the higher symmetry of space group P3m1."]}, "run_times": {"this_property": ["HSE06 single point with band energies (4 atoms, 144 k-points, bands at 4 k-points): 21 s on 16 vCPUs (Intel Xeon).", "r²SCAN+rVV10 single point with independent-particle optics (4 atoms, 192 k-points, 96-point k-mesh for the optics, 38 bands, k·p interpolation between the k-points): 36 s on 4 vCPUs (Intel Xeon).", "r²SCAN+rVV10 single point with independent-particle optics (4 atoms, 192 k-points, 1 k-point for the optics, 8 empty bands): 19 s on 4 vCPUs (Intel Xeon).", "Together these used 9.3 vCPU-minutes."]}}